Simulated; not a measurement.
{"formula": "Li2AuVO2", "space_group": "P-3m1", "property": "Bader charges", "method": {"name": "r²SCAN, with Bader's analysis of the density", "program": "our DFT code", "known_error": "In our tests on over 100 crystals, our DFT code's and VASP's mean charges of an element differed by 0.01 e in the median, and by about 0.3 e at most, in perchlorates, where our DFT code's match a calculation with all the electrons."}, "notes": ["Sites are numbered by element in the order of the structure's list, and are given only where an element's atoms differ by 0.05 e or more.", "A Bader charge is not an oxidation state: in a salt it's usually smaller, and in an alloy it also counts how the atoms share the space.", "Our own script averages the atoms' charges, and gives any maximum of the density on a bond between two like atoms of a non-metal or metalloid to those atoms.", "Electrons between the atoms, as in an electride, count as an atom's unless the density has a maximum there.", "The values leave out spin–orbit coupling.", "The remaining notes are on the crystal's structure and ground state.", "Without a U, r²SCAN can turn an insulating oxide or halide with moments into a metal.", "r²SCAN can give a metal moments that are too large, or that the real one lacks, and can choose the wrong order."], "caution": "The crystal's structure or ground state is in some doubt; see the notes after the results.", "values": {"mean_charges_e": {"Li": 0.88, "Au": -0.71, "V": 1.79, "O": -1.42}, "charges_of_unlike_sites_e": {"O1": -1.46, "O2": -1.38}, "mean_basin_volumes_Å3": {"Li": 3.1, "Au": 26.9, "V": 7.8, "O": 12.6}}, "structure": {"cell": {"a": 2.881, "c": 18.426}, "sites": [["Li", "1a", 0, 0, 0], ["Li", "1b", 0, 0, 0.5], ["Li", "2d", "1/3", "2/3", 0.245], ["Au", "2d", "1/3", "2/3", 0.8844], ["V", "2d", "1/3", "2/3", 0.6318], ["O", "2c", 0, 0, 0.3026], ["O", "2d", "1/3", "2/3", 0.4297]], "relaxed_in": "r²SCAN", "starting_structure": "a calculated one, made by putting other elements into a structure from the Materials Project or the Crystallography Open Database and relaxing it with the learned potential PET-OMat"}, "ground_state": {"method": "r²SCAN", "program": "our DFT code", "energy_above_hull_meV_per_atom": 60, "magnetic_order": "antiferromagnetic"}, "notes_on_the_results": {"notes": ["The remaining notes are on the crystal's structure and ground state.", "In its magnetic order, a distortion strains the crystal by up to 0.8% and shifts atoms by up to 0.06 Å, which is averaged out in the structure that is given."]}, "run_times": {"this_property": ["Our DFT code, r²SCAN single point with Bader charges (24 atoms, 384 k-points, spin-polarised): 1.7 min on 16 vCPUs (Intel Xeon)."]}}